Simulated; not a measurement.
{"formula": "Nb5Si2Sb", "space_group": "I4/mcm", "property": "Mössbauer parameters", "of": {"nucleus": "121Sb"}, "method": {"name": "r²SCAN", "program": "dft", "known_error": "In our tests its isomer shifts missed 16 measured ones by 0.5 mm/s on average, and its quadrupole couplings missed 83 measured ones of various elements, three of them Sb's, by 10% in the median."}, "notes": ["The parameters are for atoms at rest. Velocities are for the γ ray of 37.13 keV. The coupling is eQVzz, for the ground level's tabulated quadrupole moment Q of −543 mb (Stone, IAEA, INDC(NDS)-0833, 2021).", "The isomer shift is against InSb, from the density at the nucleus by a straight line that is fitted to the measured shifts of 16 sites. In our tests that line put InSb itself at +0.47 mm/s, and not at zero. How well it ranks similar crystals hasn't been tested.", "Spin–orbit coupling is left out, which can move the gradients at and beside Sb. In our tests it moved some heavy elements' by next to nothing, and Bi's in Bi₂Se₃ by over half."], "values": {"sites": {"Sb": {"isomer_shift_mm_per_s": 2.86, "quadrupole_coupling_mm_per_s": -3.49, "Vzz_1e21_V_per_m2": 7.96, "asymmetry": 0, "Vzz_axis": "along c (towards a neighbouring Nb)"}}}, "structure": {"cell": {"a": 6.731, "c": 12.103}, "sites": [["Nb", "4c", 0, 0, 0], ["Nb", "16l", 0.1625, 0.6625, 0.1423], ["Si", "8h", 0.3696, 0.8696, 0], ["Sb", "4a", 0, 0, 0.25]], "relaxed_in": "r²SCAN", "starting_structure": "a calculated one from the Alexandria database"}, "ground_state": {"method": "r²SCAN", "program": "dft", "energy_above_hull_meV_per_atom": 16, "magnetic_order": "none"}, "notes_on_the_results": {"notes": ["By Löwdin's projections, Sb's valence shell holds 1.35 s and 3.49 p electrons, of which the p orbital along the axis of Vzz holds 1.13 electrons, and the two across it 1.18 each on average. These counts move charge from anions to cations, so they compare only between sites with like neighbours, and to about 0.03 electron. In our tests an imbalance of under 0.2 electron followed the gradient poorly. In a few test crystals an s electron was worth about −19 mm/s of shift, and a p electron +1."]}, "run_times": {"this_property": ["r²SCAN single point with electric field gradients, 2 runs (16 atoms): 7 s (392 k-points) and 11 s (800 k-points) on 16 vCPUs (AMD EPYC).", "r²SCAN single point (16 atoms, 392 k-points): 11 s on 16 vCPUs (AMD EPYC).", "Together these used 7.7 vCPU-minutes."]}}